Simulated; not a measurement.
{"material": "amorphous Co₈₄Zr₁₆", "nominal_atomic_percent": {"Co": 84.0, "Zr": 16.0}, "how_its_cells_were_made": "The learned potential PET-OMat-S 1.0 cooled 4 melts of about 100 atoms (starting temperature 1600 to 1900 K) at 13 to 15 K/ps, with its pressure corrected to DFT's, to 45% of their starting temperature, and then to 300 K in a few ps. VASP, in r²SCAN at one k-point, with collinear spin from a ferromagnetic start, then relaxed each glass's atoms and volume at 0 K. So fast a quench leaves more disorder than a real glass has, and the composition may really crystallise or unmix.", "cell": "Number 2 of 4. One cell's values scatter about the glass's.", "atoms_in_the_cell": {"Co": 84, "Zr": 16}, "structure": {"method": "A learned potential's quench, relaxed in r²SCAN by VASP.", "cubic_cell_side_angstrom": 10.815, "positions_angstrom": {"Co": [[6.81, 5.04, 7.13], [9.77, 5.84, 1.58], [10.76, 0.47, 4.86], [5.1, 9.92, 10.33], [0.64, 7.73, 2.31], [0.54, 9.59, 0.52], [10.72, 3.37, 1.11], [5.39, 7.41, 10.44], [1.88, 5.92, 9.97], [9.33, 10.75, 10.45], [5.38, 9.49, 7.98], [6.46, 0.81, 7.06], [7.1, 7.94, 3.48], [7.49, 2.76, 6.39], [9.24, 3.41, 7.9], [9.13, 9.41, 4.29], [0.05, 1.72, 7.19], [6.94, 7.08, 8.55], [2.71, 6.98, 2.9], [5.8, 6.27, 4.58], [8.82, 0.97, 7.93], [3.04, 10.11, 8.53], [6.42, 9.73, 5.47], [7.26, 10.74, 0.85], [5.48, 5.08, 9.07], [2.51, 4.26, 6.16], [6.67, 2.72, 8.68], [6.07, 4.26, 2.66], [6.01, 8.79, 1.5], [8.38, 3.94, 1.76], [1.35, 5.43, 1.51], [10.01, 9.99, 6.61], [7.27, 8.81, 10.09], [10.31, 4.77, 10.16], [3.65, 2.42, 5.34], [0.61, 10.79, 9.03], [3.56, 6.99, 5.11], [9.16, 5.76, 7.84], [4.8, 0.97, 8.7], [1.02, 1.64, 3.03], [5.92, 4.06, 5.11], [1.23, 8.6, 7.39], [6.29, 3.76, 0.2], [8.67, 4.83, 5.64], [3.36, 8.99, 6.33], [10.57, 6.96, 6.21], [4.3, 3.04, 9.75], [5.57, 7.62, 6.48], [1.29, 6.04, 4.49], [0.13, 2.24, 9.52], [7.85, 3.22, 3.98], [0.3, 1.06, 0.83], [4.95, 6.83, 2.5], [4.97, 0.2, 1.82], [0.85, 4.21, 8.31], [0.34, 6.61, 8.48], [7.08, 10.32, 3.18], [2.23, 3.13, 1.74], [4.51, 5.42, 6.6], [7.08, 0.17, 9.27], [1.56, 10.76, 6.69], [3.2, 4.68, 8.48], [9.63, 2.51, 5.39], [0.13, 4.52, 6.19], [5.73, 1.45, 10.72], [4.26, 0.28, 6.45], [7.79, 4.76, 9.4], [7.68, 9.57, 7.47], [9.75, 7.06, 3.84], [2.28, 10.24, 2.45], [0.04, 10.15, 2.72], [8.94, 6.69, 10.12], [2.62, 0.34, 4.76], [8.26, 0.52, 5.43], [3.37, 1.48, 2.99], [4.97, 3.08, 7.13], [1.57, 8.54, 9.61], [7.88, 5.63, 3.54], [1.31, 2.4, 5.28], [0.24, 7.2, 0.13], [1.92, 3.56, 10.38], [6.81, 2.02, 1.94], [2.0, 6.38, 6.83], [4.56, 2.75, 1.54]], "Zr": [[4.01, 5.22, 0.58], [2.86, 0.79, 0.07], [9.12, 1.24, 2.77], [9.66, 8.69, 8.84], [8.53, 2.35, 10.5], [5.8, 1.49, 4.32], [4.46, 9.23, 3.83], [10.58, 4.19, 3.56], [8.07, 7.45, 5.97], [3.54, 4.45, 3.7], [2.51, 2.07, 7.92], [7.08, 6.19, 0.92], [3.76, 7.34, 8.55], [8.92, 8.68, 1.55], [3.24, 8.45, 0.8], [1.15, 8.75, 4.73]]}}, "density": {"method": "The volume that VASP's r²SCAN gave after the learned potential's quench.", "known_error": "Against 31 measured amorphous metals it was 3% high on average, and its root-mean-square error in a change was 9%.", "g_per_cm3": 8.41}}